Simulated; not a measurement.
{"property": "capture of carriers at a defect's level", "host": "α-Al₂O₃", "formula": "Al2O3", "space_group": "R-3c", "defect": "Si on a site of Al", "symbol": "Si_Al", "level": "(-1/-2)", "series": ["Capture at the levels of Si_Al in α-Al₂O₃", "Capture at the (-1/-2) level of Si_Al in α-Al₂O₃, alone and with a neighbouring defect", "Capture at the (-1/-2) level of defects on a site of Al in α-Al₂O₃", "Capture at the (-1/-2) level of Si on a cation's site, in several hosts"], "method": "Every value is calculated by DFT, and not measured, in our plane-wave PAW DFT code. Each is under its method's name: the screened hybrid HSE06; DD-r²SCAN, which is r²SCAN with a share of 1/ε∞ = 0.322 of unscreened exact exchange; the middle-range hybrid HISS; or plain r²SCAN, whose gap is too narrow. The cell has 190 sites, on r²SCAN's lattice, with one mean-value k-point and smooth cutoffs centred on 510 eV (HSE06 and HISS) and 540 eV (DD-r²SCAN and r²SCAN). Each charge's start came from a search of many sites, shapes and spins in r²SCAN and HSE06, on an earlier build. HSE06 relaxed those starts. To find two states that a downhill path joins, one charge's structure is then given the other charge and relaxed. Each method relaxed both states at those spins, and followed each along the line through the minima, with closed shells kept unpolarised. Lower electronic states were searched for at both minima's structures, and not at the other points. The points take a looser SCF tolerance than the default, which moved a test's energy by under 0.2 meV. Where the carrier leaves its orbital on the defect, the difference of the two curves is extended as a straight line. Levels have Kumagai and Oba's correction (Phys. Rev. B 89, 195205), and count from that method's own band edges. The ions beyond the cell are added, as a second vibration that a point charge displaces, to the relaxation energies, Huang–Rhys factors, light, barriers and cross-sections. Cross-sections follow Alkauskas, Yan and Van de Walle (Phys. Rev. B 90, 075202), on each method's anharmonic curves. All take HSE06's electron–phonon coupling with the bands within 26 meV of the edge, uncorrected for the cell's charge, and a point charge's Sommerfeld factor at HSE06's harmonic mean mass. That analysis is by our own code. There is no spin–orbit coupling, dispersion term, vibrational entropy or narrowing of the gap by vibrations.", "lab_check": {"result": "This kind missed most of the marks that were set before it was compared with measurements. Only its levels passed. The figures are HSE06's, mostly for Si, Ge and GaN, and no gate oxide or silicon nitride was checked.", "levels": "Passed in HSE06 and DD-r²SCAN, and missed in the other two. 55 of 57 were found, and missed by 0.13 eV on average (10% of the gap), and by up to 0.67. DD-r²SCAN's missed by 0.13, HISS's by 0.18 and r²SCAN's by 0.28. Differences within a host missed by 0.14 eV, which is 90% of their mean size, though those over 0.2 eV had the right sign in 93% of pairs. The only three in oxides (Ga₂O₃ and ZnO) were all about 0.4 eV too shallow (34 to 71% of their depth). HSE06's gaps of GaN and AlN are 8% too narrow, and the other hybrids' 5 to 16% too wide. Oxides' gaps may be further off.", "relaxation_energies": "Missed. 20 were too large by 0.17 eV on average (53% of the measured mean), as an offset and not a factor, and the other hybrids' were larger still. In GaN about 0.07 eV of that comes from how the measured ones are defined. Changes within a host were good to 28%, and those over 0.1 eV had the right sign in 96% of pairs. Ten phonon energies were 37% too low, largely as they leave out the ions beyond the cell.", "light": "Missed. All 16 energies were too low, by 0.45 eV on average (17%; DD-r²SCAN's missed by 12% and HISS's by 11%) and by up to 1.3 in ZnO, though changes over 0.2 eV within a host all had the right sign. Ten widths in GaN were within 11% on average, but their order was unreliable.", "cross_sections": "Missed badly. 30 of 44 got a value. The 16 that release under three times their relaxation energy were off by a median factor of 10, and by up to 10⁵. The other 14 were off by a median factor of about 6,000, and by up to 10¹⁰ or more, nearly all too low, as were all 7 at attractive centres.", "barriers": "Missed. The cross-sections' own had a value for only 11, which missed by 0.02 eV on average, or as much as their size. Of the 16 classical barriers on the curves, 8 were under 0.1 eV, and the rest were 0.12 to 2.3 eV. So a high barrier or a small cross-section here doesn't show that the real capture is slow."}, "known_error": "A random sample, of 69 levels of 25 defects, was repeated in HSE06 in a cell about twice as large, at one k-point. In gaps over 2 eV the levels moved by 0.3% of the gap on average, the relaxation energies by 1.5% of their mean and the barriers by 5% of theirs. In narrower gaps those were 1.3%, 7% and 27%, the last mostly in a few cases. Cross-sections typically moved under twofold, but at worst by over 10⁵ (in Ge). By the later, fuller set of those repeats, about one in nine distances between the minima, and one in seven Huang–Rhys factors, moved by 10% or more. Searching 26 crossings in all coordinates changed their barriers by about 20% of their mean, and lowered 5 by over 0.1 eV. In a small cell, VASP's HSE06 repeated 172 sums of the two relaxation energies to 0.3% of their mean in the wider gaps, and to 0.5% in the narrower. In one more it ended in another electronic state, and was 55% higher. A barrier that rests on an extended curve is rough. Searching 61 defects again, with three times the random moves, found a lower state at 7 of their 183 stable charges (4%).", "definitions": "Q is the mass-weighted distance along the straight line from the higher charge's minimum (x = 0) to the lower's (x = 1). A charge's relaxation energy is its energy at the other's structure above its own minimum. Its phonon energy is from the cell's curvature along Q about that minimum, and its Huang–Rhys factor counts the phonons in its relaxation. A barrier on the curves is the least classical energy at which the two states meet, with the carrier at its band's edge. Tunnelling or a crossing off the line can make a real activation energy far lower, and a repulsive centre's field adds to it. Marcus's is (released − λ)²/4λ, for the mean relaxation energy λ, where the two are within twofold. A capture is inverted if it releases more than the final charge's relaxation energy. Light's energies are vertical ones, between the level and that band's edge. They're given where they lie in the gap and both charges keep the carrier on the defect, and don't show that it glows. A width is at half height, for a Gaussian. It takes one vibration along the line for all those in the cell, and so is narrower than they would give wherever soft and stiff ones both take part. A cross-section is for direct capture by many phonons alone, into one final structure, and is the coefficient over √(3kT/m), with the density-of-states mass. It leaves out capture through excited or hydrogen-like states, other vibrations, Auger capture and light, so a real one can be far larger. The carrier is taken to be in its band, though many oxides trap holes by themselves. A host's atom between the sites, with an empty site beside it, has sometimes just swung aside by about 1 Å, with its bonds whole. A small v is a vacancy.", "notes_with_values_in_HSE06_unless_they_name_another_method": ["Some of these results are doubtful; see the notes after them."], "band_gap_eV": {"HSE06": 8.11, "DD-r²SCAN": 10.15, "HISS": 9.45, "r²SCAN": 7.15}, "level_above_valence_band_eV": {"HSE06": 7.74, "DD-r²SCAN": 8.8, "HISS": 8.47, "r²SCAN": 6.87}, "distance_between_the_minima_u½Å": {"HSE06": 3.45, "DD-r²SCAN": 3.6, "HISS": 3.63, "r²SCAN": 3.35}, "longest_move_of_an_atom_Å": {"HSE06": 0.4, "DD-r²SCAN": 0.41, "HISS": 0.42, "r²SCAN": 0.39}, "part_of_each_relaxation_energy_from_ions_beyond_the_cell_eV": 0.39, "states": [{"charge": -1, "net_spin_μB": 0, "structure_in_HSE06": "One Si lies between the sites, with 3 O at 1.71 Å. A 6-fold site of Al is empty, 1.36 Å from the Si.", "relaxation_energy_eV": {"HSE06": 2.24, "DD-r²SCAN": 2.48, "HISS": 2.52, "r²SCAN": 2.17}, "phonon_energy_meV": {"HSE06": 43, "DD-r²SCAN": 43, "HISS": 43, "r²SCAN": 43}, "Huang_Rhys_factor": {"HSE06": 47.0, "DD-r²SCAN": 53.0, "HISS": 54.0, "r²SCAN": 45.0}}, {"charge": -2, "net_spin_μB": 1, "structure_in_HSE06": "One Si lies 0.95 Å from a 6-fold site of Al, with 3 O at 1.89 Å and 1 Al at 2.45 Å.", "relaxation_is_a_rough_one_from_an_extended_curve_in": "HSE06, DD-r²SCAN, HISS and r²SCAN", "relaxation_energy_eV": {"HSE06": 2.73, "DD-r²SCAN": 2.93, "HISS": 2.94, "r²SCAN": 2.55}, "phonon_energy_meV": {"HSE06": 40, "DD-r²SCAN": 41, "HISS": 40, "r²SCAN": 41}, "Huang_Rhys_factor": {"HSE06": 62.0, "DD-r²SCAN": 66.0, "HISS": 67.0, "r²SCAN": 56.0}}], "electron_capture": {"reaction": "Si_Al(-1) + e⁻ → Si_Al(-2)", "centre": "repulsive", "energy_released_eV": {"HSE06": 0.38, "DD-r²SCAN": 1.35, "HISS": 0.97, "r²SCAN": 0.28}, "barrier_rests_on_an_extended_curve_in": "HSE06 and r²SCAN", "Marcus's_barrier_eV": {"HSE06": 0.45, "DD-r²SCAN": 0.17, "HISS": 0.28, "r²SCAN": 0.46}, "absorbed_light_that_frees_the_carrier_eV": {"HSE06": 2.62, "DD-r²SCAN": 3.82, "HISS": 3.49, "r²SCAN": 2.44}, "direct_multiphonon_cross_section_at_300_K_cm²": {"HSE06": "under 1e-24", "DD-r²SCAN": 2.9e-20, "HISS": 2e-22, "r²SCAN": "under 1e-24"}, "in_HSE06": {"coupling_eV_per_u½Å": 0.045, "coupling_taken_at": "Si_Al(-2)", "Sommerfeld_factor_at_300_K": 0.011}}, "hole_capture": {"reaction": "Si_Al(-2) + h⁺ → Si_Al(-1)", "centre": "attractive", "energy_released_eV": {"HSE06": 7.74, "DD-r²SCAN": 8.8, "HISS": 8.47, "r²SCAN": 6.87}, "barrier_on_the_curves_eV": {"HSE06": "over 2.5", "DD-r²SCAN": "over 2.5", "HISS": "over 2.5", "r²SCAN": "over 2.5"}, "Marcus's_barrier_eV": {"HSE06": "over 2.5", "DD-r²SCAN": "over 2.5", "HISS": "over 2.5", "r²SCAN": 2.16}, "emitted_light_eV": {"HSE06": 5.5, "DD-r²SCAN": 6.33, "HISS": 5.96, "r²SCAN": 4.71}, "its_width_at_0_K_eV": {"HSE06": 0.66, "DD-r²SCAN": 0.68, "HISS": 0.69, "r²SCAN": 0.65}, "doubts_on_the_cross_section": "In HSE06 the capture releases over three times its relaxation energy, where one vibration gives far too little, and other routes usually take over. An attractive centre often captures much faster through its hydrogen-like states.", "direct_multiphonon_cross_section_at_300_K_cm²": {"HSE06": "under 1e-24", "DD-r²SCAN": "under 1e-24", "HISS": "under 1e-24", "r²SCAN": "under 1e-24"}, "in_HSE06": {"coupling_eV_per_u½Å": 0.049, "coupling_taken_at": "Si_Al(-2)", "Sommerfeld_factor_at_300_K": 31.0}}, "agreement_between_methods": {"the_level_lies": {"in the gap's upper half": "HSE06, DD-r²SCAN, HISS and r²SCAN"}, "the_lower_barrier_on_the_curves_is": {"the electron's": "HSE06, DD-r²SCAN, HISS and r²SCAN"}, "the_electron's_capture_is": {"not inverted": "HSE06, DD-r²SCAN, HISS and r²SCAN"}, "the_hole's_capture_is": {"inverted": "HSE06, DD-r²SCAN, HISS and r²SCAN"}, "range_of_λ_among_the_hybrids_as_percent_of_its_mean": 9}, "atoms_in_HSE06": {"orbital_that_takes_the_carrier": "By Löwdin's projections at x = 0.5 and one k-point, which can make like atoms differ, it has 59% on Si1 (mostly p), 7% on O2 (mostly p), 7% on O3 (mostly p) and 7% on O1 (mostly p), and 2% on the half of the atoms that is furthest from the defect.", "bonds_and_near_distances_that_change_most_Å_from_-1_to_-2": ["O8–Al1 2.046 → 2.297", "O7–Al1 2.046 → 2.297", "O9–Al1 2.046 → 2.297", "O3–Si1 1.712 → 1.888", "O1–Si1 1.712 → 1.888", "O2–Si1 1.712 → 1.888"], "columns": "atom | place at x = 0, in Å from the defect's middle | move to x = 1, in Å | moments at x = 0 and 1, in μB | Bader charges likewise", "nearest_atoms": ["Si1 | 0.00 0.00 0.68 | 0.00 0.00 -0.40 | 0.00 0.50 | 1.79 1.05", "O1 | 1.63 -0.08 0.18 | 0.25 -0.03 0.02 | 0.00 0.07 | -1.73 -1.75", "O2 | -0.88 -1.38 0.18 | -0.15 -0.20 0.02 | 0.00 0.07 | -1.73 -1.75", "O3 | -0.75 1.45 0.18 | -0.10 0.23 0.02 | 0.00 0.07 | -1.73 -1.75", "O4 | 0.77 -1.34 -2.12 | 0.03 -0.01 -0.01 | 0.00 0.03 | -1.71 -1.71", "O5 | 0.77 1.34 -2.12 | 0.00 0.03 -0.01 | 0.00 0.03 | -1.71 -1.71", "O6 | -1.54 0.00 -2.12 | -0.02 -0.02 -0.01 | 0.00 0.03 | -1.71 -1.71", "Al1 | 0.00 0.00 3.03 | 0.00 0.00 -0.30 | 0.00 0.04 | 2.54 2.53", "O7 | -0.73 1.27 4.46 | -0.01 0.02 0.03 | 0.00 0.00 | -1.72 -1.72", "O8 | -0.73 -1.26 4.46 | -0.02 -0.02 0.03 | 0.00 0.00 | -1.72 -1.72", "O9 | 1.46 0.00 4.46 | 0.02 -0.01 0.03 | 0.00 0.00 | -1.72 -1.72"]}, "curves_in_HSE06": {"columns": "x | Q in u½Å | the cell's energy in eV above its own minimum, of Si_Al(-1) | of Si_Al(-2). Brackets mark a point that the curve leaves out, as one charge's electrons are changing their state there or before it, and a dash one that wasn't obtained.", "points": ["-0.93 | -3.22 | 2.615 | (3.764)", "-0.70 | -2.40 | 1.412 | (2.583)", "-0.47 | -1.60 | 0.612 | (1.802)", "-0.24 | -0.83 | 0.159 | (1.363)", "0.00 | 0.00 | 0.000 | (1.204)", "0.25 | 0.86 | 0.155 | (1.183)", "0.50 | 1.72 | 0.575 | 0.630", "0.75 | 2.59 | 1.168 | 0.154", "1.00 | 3.45 | 1.846 | 0.000", "1.24 | 4.26 | 2.536 | 0.120", "1.54 | 5.29 | 3.515 | 0.574", "1.85 | 6.39 | 4.743 | 1.401", "2.17 | 7.50 | 6.222 | 2.606"]}, "host_crystal": {"primitive_cell_Å": ["-4.7596 0.0000 0.0000", "2.3798 -4.1219 0.0000", "-2.3798 1.3740 4.3321"], "supercell_matrix": [[-2, -3, -1], [0, 2, -1], [3, 0, -1]], "nearest_image_Å": 12.7, "means_over_directions_in_r²SCAN": {"optical_permittivity": 3.1, "static_permittivity": 10.1, "mean_longitudinal_optical_phonon_meV": 108}, "masses_of_one_band_and_valley_in_HSE06": {"electron": {"density_of_states": 0.38, "harmonic_mean": 0.38}, "hole": {"density_of_states": 2.1, "harmonic_mean": 0.9}}}, "notes_on_the_results": {"notes_with_values_in_HSE06_unless_they_name_another_method": ["In Si_Al(-1), Si has left its site."]}, "run_times": ["HSE06 relaxation and search for lower electronic states in our DFT code, 3 runs (190 atoms): 20 to 22 s each on one H100.", "HSE06 in our DFT code: both charges' relaxations, the points of both curves, and the searches for lower electronic states (190 atoms): 136 s on one H100.", "HSE06 relaxation of the perfect supercell, and band edges in the primitive cell, in our DFT code (190 atoms): 22 s on one H200.", "HSE06 electron–phonon couplings with the band edges in our DFT code (190 atoms): 76 s on one H100.", "DD-r²SCAN in our DFT code: both charges' relaxations, the points of both curves, and the searches for lower electronic states (190 atoms): 191 s on one H100.", "DD-r²SCAN relaxation of the perfect supercell, and band edges in the primitive cell, in our DFT code (190 atoms): 14 s on one H200.", "HISS in our DFT code: both charges' relaxations, the points of both curves, and the searches for lower electronic states (190 atoms): 186 s on one H100.", "HISS relaxation of the perfect supercell, and band edges in the primitive cell, in our DFT code (190 atoms): 28 s on one H200.", "r²SCAN in our DFT code: both charges' relaxations, the points of both curves, and the searches for lower electronic states (190 atoms): 681 s on 32 vCPUs (AMD EPYC 9755).", "r²SCAN relaxation of the perfect supercell, and band edges in the primitive cell, in our DFT code (190 atoms): 12 s on 32 vCPUs (AMD EPYC)."]}